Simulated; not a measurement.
{"formula": "C28H22CuN8O6", "space_group": "P-1", "property": "surface energy and band edges", "of": {"face": "(1 0 1)", "termination": "H (out of CuH6O2), with H (out of H2O) at 0.26 Å, CH (out of C2H3) at 0.85 Å, CN (out of C2N) at 1.04 Å, N at 1.34 Å, C2H (out of C3H2) at 1.95 Å, half a plane of C at 2.21 Å, CH at 2.35 Å, half a plane of C at 2.63 Å, N at 2.73 Å, CH (out of C3H2) at 2.94 Å, C2N at 3.17 Å, C (out of C2N) at 3.79 Å, CH2 (out of C2H3) at 3.98 Å, C at 4.31 Å, CO at 4.43 Å, HO (out of H2O) at 4.60 Å, CuH5O2 (out of CuH6O2) at 5.05 Å and H2O at 5.47 Å beneath it as cut"}, "method": {"name": "r²SCAN+rVV10 on a slab, with HSE06 for the band edges that are marked so", "program": "dft", "known_error": "Magnets with a gap are untested, and on ten faces of other crystals ionisation energies were on average 0.8 eV too low in r²SCAN and 0.4 eV off in HSE06, and up to 1.7 and 1.1 too low."}, "notes": ["The slab was started in the crystal's magnetic order, and no other was tried at the face.", "Layers, chains or molecules can stay where the learned potential left them, with forces under the limit, so the outer atoms' moves are unsure.", "The moments are sizes, for each element's outermost atoms, however deep those lie. Each is within a sphere whose radius is about 0.4 of its atom's shortest bond, so a change in that bond at the face changes the value by that alone.", "The cut isn't flat, but goes round some atoms.", "The cut breaks only hydrogen bonds, 1.7 H···O (1.80 Å) per nm², for the two new faces together.", "The slab's atoms weren't shaken in DFT, so any distortion that orders the orbitals at the face may have been missed. In our tests with a U on six faces whose ions have a choice of orbitals, shaking lowered two surface energies, by 12 and 23%.", "The slab is bare and stoichiometric. A learned potential (PET-OMat) chose its cut and starting positions, from which r²SCAN+rVV10 relaxed it, with its middle held. A reconstruction may have been missed.", "The remaining notes are on the crystal's structure and ground state.", "r²SCAN binds monovalent Cu in oxides too weakly against divalent Cu and the metal, by about 0.1 eV for each Cu atom in our test against measurement. So it makes Cu₂O unstable against CuO and Cu, though the real one is stable.", "Without a U, the gap in r²SCAN+rVV10 of a compound with moments on an open d shell can be several times too narrow.", "r²SCAN+rVV10 can choose the wrong magnetic order, or give one to a crystal that really has none."], "caution": "The crystal's structure or ground state is in some doubt; see the notes after the results.", "values": {"surface_energy_J_per_m2": 0.25, "ionisation_energy_eV": 4.76, "electron_affinity_eV": 2.99, "ionisation_energy_hse06_eV": 5.17, "electron_affinity_hse06_eV": 1.95, "gap_at_face_eV": 1.76, "tensile_surface_stress_averaged_over_directions_N_per_m": 0.1, "outer_atoms_move_out_from_slab_middle_A": {"H": 0.1}, "moment_within_spheres_of_topmost_atoms_μB": {"Cu": 0.64}, "their_moment_within_spheres_in_the_crystal_μB": {"Cu": 0.64}}, "structure": {"cell": {"a": 6.569, "b": 8.713, "c": 10.794, "alpha": 99.99, "beta": 97.33, "gamma": 93.04}, "sites": [["Cu", "1a", 0, 0, 0], ["C", "2i", 0.0975, 0.6912, 0.3893], ["C", "2i", 0.1077, 0.1552, 0.2631], ["C", "2i", 0.1187, 0.2959, 0.4821], ["C", "2i", 0.22, 0.2475, 0.3709], ["C", "2i", 0.2324, 0.2099, 0.8869], ["C", "2i", 0.2727, 0.7146, 0.3234], ["C", "2i", 0.3151, 0.5996, 0.2248], ["C", "2i", 0.3874, 0.152, 0.1538], ["C", "2i", 0.395, 0.237, 0.8068], ["C", "2i", 0.4026, 0.852, 0.3593], ["C", "2i", 0.4252, 0.2937, 0.3669], ["C", "2i", 0.4329, 0.1236, 0.7054], ["C", "2i", 0.481, 0.6233, 0.1619], ["C", "2i", 0.5089, 0.244, 0.2569], ["O", "2i", 0.1374, 0.6179, 0.8941], ["O", "2i", 0.1612, 0.3232, 0.9506], ["O", "2i", 0.1828, 0.0665, 0.8897], ["N", "2i", 0.0548, 0.4234, 0.653], ["N", "2i", 0.0609, 0.7743, 0.4986], ["N", "2i", 0.1884, 0.1096, 0.156], ["N", "2i", 0.1946, 0.4172, 0.5723], ["H", "2i", 0.0518, 0.8819, 0.7377], ["H", "2i", 0.034, 0.6581, 0.9465], ["H", "2i", 0.0759, 0.5045, 0.7364], ["H", "2i", 0.1688, 0.5207, 0.9243], ["H", "2i", 0.2195, 0.491, 0.1969], ["H", "2i", 0.333, 0.0169, 0.6772], ["H", "2i", 0.333, 0.7232, 0.7512], ["H", "2i", 0.3691, 0.9396, 0.4367], ["H", "2i", 0.4495, 0.1113, 0.0669], ["H", "2i", 0.4865, 0.4678, 0.9127], ["H", "2i", 0.5174, 0.3676, 0.4476]], "relaxed_in": "r²SCAN+rVV10", "starting_structure": "a measured one from the Crystallography Open Database", "slab": {"atoms": 260, "thickness_A": 20.9, "surface_cell": {"a": 8.71, "b": 13.33, "gamma": 96.6}}}, "ground_state": {"method": "r²SCAN+rVV10", "program": "dft", "energy_above_hull_meV_per_atom": 209, "magnetic_order": "ferromagnetic", "kind_of_order_is_decided_in_this_method": false}, "notes_on_the_results": {"notes": ["The remaining notes are on the crystal's structure and ground state.", "Its volume ends 8% smaller than in the measured structure from which it began. The calculation leaves out thermal and zero-point expansion.", "The magnetic order is undecided, since the lowest states are too close to rank with confidence."]}, "run_times": {"this_property": ["The learned potential PET-OMat, first guess at the structure, which DFT may not use (65 atoms): 33 s on 4 vCPUs (Intel Xeon).", "The learned potential PET-OMat, screening and relaxations of candidate slabs, 6 runs: from 12 s (at most 96 atoms) to 18 min (at most 200 atoms, 13 faces) on 16 vCPUs, summing to 38 min.", "r²SCAN+rVV10 relaxation in a fixed cell, 7 runs (spin-polarised, cell with vacuum): from 98 s (195 atoms, 6 k-points, 6 steps) to 7.2 min (260 atoms, 4 k-points, 18 steps) on 16 vCPUs, summing to 29 min.", "r²SCAN+rVV10 single point, 13 runs (spin-polarised): from 19 s (65 atoms, 24 k-points) to 2.4 min (195 atoms, 8 k-points, cell with vacuum) on 16 vCPUs, summing to 14 min.", "r²SCAN+rVV10 single point with band energies, 4 runs (spin-polarised): from 10 s (65 atoms, 12 k-points, bands at 1 k-point) to 4.9 min (260 atoms, 6 k-points, bands at 17 k-points, cell with vacuum) on 16 vCPUs (AMD EPYC), summing to 10 min.", "HSE06 single point with band energies (65 atoms, 12 k-points, bands at 2 k-points, spin-polarised): 46 s on 32 vCPUs (Intel Xeon).", "HSE06 single point, 3 runs (spin-polarised, cell with vacuum): from 3.0 min (130 atoms, 4 k-points) to 4.7 min (195 atoms, 2 k-points) on 16 vCPUs, summing to 12 min.", "Together these used 28 vCPU-hours.", "These runs were for 4 cuts of its faces together."]}}